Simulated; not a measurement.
{"formula": "TaAl3", "space_group": "I4/mmm", "property": "relaxed structure and ground state", "method": {"name": "B3LYP", "program": "dft", "in_general": "The crystal is relaxed with density functional theory in a plane-wave PAW code, using B3LYP, a hybrid functional that was fitted to molecules, with a fifth of exact exchange, with spin. DFT starts from a learned potential's guess (PET-MAD or PET-OMat) where that lies near the starting structure, and from the starting structure too where the guess goes far. A few collinear magnetic orders are tried wherever a moment survives, and the relaxation keeps the starting symmetry unless such an order lowers it. All this is at 0 K, for perfectly ordered crystals, without zero-point energy, spin–orbit coupling, a Hubbard U or long-range dispersion forces. Here r²SCAN relaxes each crystal first and searches its magnetic orders. B3LYP then relaxes it again on a coarser k-mesh, and its energy is corrected to the usual mesh by the change that r²SCAN shows between the two. In HSE06, where we tested it, that leaves an error of about 2 meV per atom in an insulator, and up to 20 in a metal. Where both functionals give a crystal no moments and a gap of over 0.15 eV, and r²SCAN shows that the coarser mesh displaces its structure, that is corrected in the same way."}, "notes": ["B3LYP began from r²SCAN's result, and ran on a coarser k-mesh. Its energy is corrected to the usual mesh by the change that r²SCAN shows between the two, which in a metal leaves it uncertain by 5 to 20 meV per atom."], "values": {"volume_Å3_per_atom": 16.0, "density_g_per_cm3": 6.8, "formation_energy_eV_per_atom": -0.421, "band_gap_eV": 0.0, "magnetic_order": "none"}, "structure": {"cell": {"a": 3.858, "c": 8.599}, "sites": [["Ta", "2a", 0, 0, 0], ["Al", "2b", 0, 0, 0.5], ["Al", "4d", 0, 0.5, 0.25]], "relaxed_in": "B3LYP", "starting_structure": "a measured one from the Crystallography Open Database", "before_relaxation": {"space_group": "I4/mmm", "cell": {"a": 3.841, "c": 8.54}, "sites": [["Ta", "2a", 0, 0, 0], ["Al", "2b", 0, 0, 0.5], ["Al", "4d", 0, 0.5, 0.25]]}}, "measured": ["Measured at an unlisted temperature: a = 3.841 Å and c = 8.540 Å (Condron et al., Inorganic Chemistry, 2003; COD 4312726). The relaxed volume is 1.6% larger."], "notes_on_the_results": {"notes": ["Relaxed TaAl₃: space group I4/mmm, 4 atoms in the primitive cell, 16.00 Å³ per atom, 6.80 g/cm³", "Neighbours: Ta has 12 Al (4 at 2.73 and 8 at 2.89 Å) [cuboctahedron]. Al1 has 4 Ta at 2.73 Å and 8 Al at 2.89 Å [cuboctahedron]. Al2 has 8 Al (4 at 2.73 and 4 at 2.89 Å) and 4 Ta at 2.89 Å [cuboctahedron]. The shortest Ta–Ta distance is 3.86 Å.", "Formation energy: −0.421 eV per atom, from bcc Ta (space group Im-3m) and fcc Al (space group Fm-3m).", "Magnetism: no moments. No lower state with moments came from a search in r²SCAN, or from a start with high spins in B3LYP.", "r²SCAN had relaxed the crystal to 15.64 Å³ per atom.", "Band gap (B3LYP): none, so it is a metal."]}, "run_times": {"this_calculation": ["r²SCAN single point, 5 runs (4 atoms): from 3 s (512 k-points, spin-polarised, light settings) to 5 s (3,456 k-points) on 4 vCPUs, summing to 20 s.", "r²SCAN relaxation, 2 runs (4 atoms, 5 steps): 5 s (600 k-points) and 10 s (3,456 k-points) on 4 vCPUs (AMD EPYC).", "B3LYP single point, 3 runs (4 atoms, 432 k-points): from 17 s to 52 s (spin-polarised) on 16 vCPUs, summing to 1.7 min.", "B3LYP relaxation (4 atoms, 432 k-points, 5 steps): 90 s on 16 vCPUs (AMD EPYC).", "Together these used 53 vCPU-minutes."]}}